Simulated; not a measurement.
{"formula": "Mg3BN3", "space_group": "P6_3/mmc", "property": "point defect", "of": {"defect": "Li on Mg's site", "site": ["Mg", "4f", "1/3", "2/3", 0.1227]}, "method": {"name": "HSE06 supercell at one k-point, with the atoms held where r²SCAN left them after a search in PBEsol, and corrected for its size", "program": "VASP 6.6.1, with our DFT code for the band gap and the permittivities, and pydefect 0.10.1 for the correction", "known_error": "Only two deep acceptors' levels were checked, which were 0.06 and 0.13 eV deeper than measured; it binds localised holes less deeply than our study in r²SCAN, by up to 2 eV in the widest gaps."}, "notes": ["Only the nearest neighbours are listed, so longer bonds may be left out.", "The remaining notes are on the crystal's structure and ground state.", "The gap in r²SCAN is typically 20 to 30% too narrow, by our tests."], "caution": "Some of these results are doubtful; see the notes after them.", "values": {"host_band_gap_eV": 2.53, "stable_charges": [0, -1], "further_charges_may_be_stable": true, "transition_levels": [{"charges": "0/-1", "above_valence_band_eV": 0.76, "below_conduction_band_eV": 1.78}]}, "structure": {"cell": {"a": 3.535, "c": 16.006}, "sites": [["Mg", "2b", 0, 0, 0.25], ["Mg", "4f", "1/3", "2/3", 0.1227], ["B", "2a", 0, 0, 0], ["N", "2c", "1/3", "2/3", 0.25], ["N", "4e", 0, 0, 0.0837]], "relaxed_in": "r²SCAN", "starting_structure": "a measured one from the Crystallography Open Database"}, "ground_state": {"method": "r²SCAN", "program": "our DFT code", "energy_above_hull_meV_per_atom": 16, "magnetic_order": "none"}, "notes_on_the_results": {"notes": ["Charges from +1 to −1 were calculated, in a supercell of 126 atoms whose images lie 10.6 Å apart. There, at one mean-value k-point, away from Γ, VASP relaxed eight defect structures with PBEsol, and then, with r²SCAN, the best at each charge that the defect held. A relaxation stops, often at its first step in the second functional, once it is predicted to gain under 4 meV more in the first or 8 meV in the second, and that gain is counted. One that runs out of steps may have up to 50 meV left. The size correction (after Kumagai and Oba) uses a static permittivity of 6.3 to 13.6 by axis. Of two sites it is on the one that is lowest at a charge of −1, by 0.87 eV in PBEsol. Its other charges were started only there, and on another site its levels may differ.", "VASP then ran HSE06 on three of the defect's structures and on the perfect cell, with the atoms held. Those are the states that were stable in r²SCAN or might become so, and the hybrid hasn't tested any other charge. The valence-band top is the perfect cell's highest level, moved by r²SCAN's step from its k-point to the true top, and the gap of 2.5 eV is HSE06's by our DFT code.", "As the Fermi level rises through the gap, the defect's charge goes from 0 to −1. (0/−1) lies 0.76 eV above the valence-band top and 1.78 eV below the conduction-band bottom. No positive state was found to be stable in the gap (but no starting structure put a second hole into the first one's distortion).", "Counting from the valence-band top, the study from r²SCAN's energies, in the same gap, has (0/−1) at 1.14 eV. That study's energy at a charge of 0 isn't plain r²SCAN's, whose self-interaction tends to spread a carrier. The trapped hole's energy is taken from its orbital, as calculated in the same structure without that carrier.", "At a charge of −1, it has 4 N at 2.09 to 2.19 Å, where Mg had 4 N at 2.04 to 2.13 Å. At a charge of 0, with one unpaired electron and 60% of the atoms' spin on one N, it has 4 N at 2.15 Å, where Mg had 4 N at 2.04 to 2.13 Å.", "With self-interaction taken out, the study in r²SCAN traps a hole 1.14 eV from the valence-band top, at a charge of 0. Methods can differ by half an eV or more on such a carrier, even on one structure.", "HSE06 often makes so wide a gap too narrow, by a few tenths of an eV or, in the widest, by over 2 eV, so levels may lie further from one edge or both than is given, and one just inside the true gap may be missed.", "The remaining notes are on the crystal's structure and ground state.", "Only estimates put some other structures of this formula higher, so one may still be lower. They rest partly on a stored DFT result in our DFT code's r²SCAN+rVV10, shifted by a fit to the scale of our DFT code's r²SCAN, and partly on a structure that a learned potential relaxed, and DFT didn't."]}, "run_times": {"this_property": ["Our DFT code, r²SCAN single point (14 atoms, 98 k-points): 6 s on 4 vCPUs (AMD EPYC).", "Our DFT code, HSE06 single point (14 atoms, 98 k-points): 17 s on 16 vCPUs (AMD EPYC).", "Our DFT code, r²SCAN single point with band energies (14 atoms, 128 k-points, bands at 4 k-points): 8 s on 4 vCPUs (AMD EPYC).", "Our DFT code, r²SCAN DFPT Γ-point phonons, permittivity and Born charges with their ground state (14 atoms, 128 k-points, further k-points of its own for the field's response): 18 s on 16 vCPUs (AMD EPYC).", "pydefect, finite-size charge corrections, 14 runs: 2 to 7 s each on 4 vCPUs (AMD EPYC), summing to 55 s.", "Its runs, timed or not, include those on the perfect crystal, and the semilocal search for the defect's structures."]}}